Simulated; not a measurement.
{"formula": "CrPd4PtP", "space_group": "P4/mmm", "property": "orbital make-up of the electronic states", "method": {"name": "r²SCAN, with Löwdin's projections of the states", "program": "our DFT code", "known_error": "In our tests on 61 crystals, our DFT code and VASP agreed within 0.05 eV on a centre and 1 point on a share nine times in ten, but another choice of orbitals often changes a share by 10 to 60% of itself, and typically moves a centre by 0.1 eV, or by 0.3 for an early metal's d and 0.7 for a metal's p."}, "notes": ["Our DFT code projects the states on free atoms' orbitals, made orthogonal by Löwdin's method, and our own script averages over energy, so counts and shares are approximate.", "A shell's centre is the mean energy of the middle 80% of its filled states, over all its element's atoms, and its marks are the means around their 10% and 90% points. Its count includes its share of the bonds, so a formally empty shell has one too.", "Energies are from the Fermi level, and states are counted down to −12 eV, or −17 for Cr 3d and P 3p. A shell may have gaps between its marks, so its centre is a mean and needn't be a level. Weight in a distant band can pull a mark far out, and the centre too.", "Densities of states are of both spins, and are converged to about 5%, except beside narrow peaks and in dips. Those at the Fermi level are averaged over about 0.1 eV, so beside a steep edge they take in its tail.", "The rest of the states lies in shells that aren't named, such as most elements' outer s, or in no orbital, as between the atoms. Most metals' empty p shells aren't projected on, so their neighbours' counts and shares take in part of that weight.", "These states are calculated without spin–orbit coupling, which would split Pt 5d.", "The remaining notes are on the crystal's structure and ground state.", "r²SCAN puts the magnetic metals Cr, Fe and Co too low in energy beside many of their compounds, so one that has been made can seem unstable, most of all where that element is among its competing phases.", "r²SCAN can give a metal moments that are too large, or that the real one lacks, and can choose the wrong order."], "values": {"filled_shells": {"Cr 3d": {"electrons_per_atom": 4.8, "centre_eV": -1.56, "lower_mark_eV": -4.3, "upper_mark_eV": -0.2}, "Pd 4d": {"electrons_per_atom": 9.2, "centre_eV": -3.32, "lower_mark_eV": -5.5, "upper_mark_eV": -1.3}, "Pt 5d": {"electrons_per_atom": 9.1, "centre_eV": -3.02, "lower_mark_eV": -5.0, "upper_mark_eV": -1.0}, "P 3p": {"electrons_per_atom": 3.4, "centre_eV": -5.55, "lower_mark_eV": -7.1, "upper_mark_eV": -1.6}}, "states_at_the_fermi_level_per_eV_per_atom": 0.43, "mean_states_per_eV_per_atom_in_ranges_from_the_fermi_level": {"−1.5 to 0 eV": 0.87, "−0.3 to 0 eV": 0.81, "0 to 0.3 eV": 0.39, "0 to 1.5 eV": 0.37}, "shares_at_the_fermi_level_percent": {"Cr 3d": 36, "Pd 4d": 28, "Pt 5d": 11, "P 3p": 8, "the rest": 18}, "states_at_the_fermi_level_per_eV_per_atom_of_its_element": {"Cr 3d": 1.1, "Pd 4d": 0.21, "Pt 5d": 0.34, "P 3p": 0.23}}, "structure": {"cell": {"a": 3.889, "c": 6.898}, "sites": [["Cr", "1a", 0, 0, 0], ["Pd", "4i", 0, 0.5, 0.2947], ["Pt", "1c", 0.5, 0.5, 0], ["P", "1d", 0.5, 0.5, 0.5]], "relaxed_in": "r²SCAN", "starting_structure": "a calculated one from the Open Quantum Materials Database"}, "ground_state": {"method": "r²SCAN", "program": "our DFT code", "energy_above_hull_meV_per_atom": 31, "magnetic_order": "ferromagnetic"}, "notes_on_the_results": {"notes": ["Within 1.5 eV of the Fermi level the density of states, per eV and atom and averaged over about 0.1 eV, is highest (1.14) at −0.80 eV. Within 1.5 eV of the Fermi level it is lowest (0.28) at +1.20 eV."]}, "run_times": {"this_property": ["Our DFT code, r²SCAN single point with density of states (7 atoms, 405 k-points, 2,890-point k-mesh for the density of states, spin-polarised): 30 s on 16 vCPUs (AMD EPYC)."]}}